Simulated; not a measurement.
{"formula": "YbS", "space_group": "Fm-3m", "property": "the elastic constants, and the bulk, shear and Young's moduli, in a hybrid", "method": {"name": "small strains in a hybrid, starting from the crystal as relaxed in r²SCANh", "program": "dft", "run_in": "r²SCANh", "as_run": ["The DFT code strained the relaxed crystal in r²SCANh. Its stresses are corrected for a coarse k-mesh by runs of r²SCAN. r²SCAN has next to no gap there, so that correction is rough. With unscreened exchange a metal's shear constants may be further off."], "in_general": "The crystal is strained slightly along each independent direction, in the hybrid that relaxed it and its own magnetic order. Each cell's atoms are relaxed on a coarse k-mesh, and r²SCAN's change of stress on a fine one corrects for that, except in a magnetic or correlated insulator, or where a strain nearly closes r²SCAN's gap. The moduli are Hill's means at 0 K. The DFT code relaxes the crystal and each strained cell's atoms, and gives the stresses. Our own scripts combine them and fit the constants."}, "caution": "Some of these results are doubtful; see the notes after them.", "structure": {"cell": {"a": 5.629}, "sites": [["Yb", "4a", 0, 0, 0], ["S", "4b", 0.5, 0.5, 0.5]], "relaxed_in": "r²SCANh", "starting_structure": "a measured one from the Crystallography Open Database"}, "values": {"bulk_modulus_in_GPa": 61, "shear_modulus_in_GPa": 51, "Young's_modulus_in_GPa": 119}, "notes_on_the_results": {"notes": ["The DFT code strained the relaxed crystal in r²SCANh. Its stresses are corrected for a coarse k-mesh by runs of r²SCAN. r²SCAN has next to no gap there, so that correction is rough. With unscreened exchange a metal's shear constants may be further off.", "Elastic constants in GPa (atoms relaxed under strains of about 2%): C₁₁ = 158, C₁₂ = 12.1, C₄₄ = 39.8.", "A polycrystal, by Hill's mean: bulk modulus 60.7 GPa, shear modulus 50.9 GPa, Young's modulus 119 GPa, Poisson's ratio 0.17.", "With 1,331 k-points on the coarse mesh in place of 1,024, the bulk and shear moduli are 61.0 and 50.9 GPa, and single strains' stiffnesses move by up to 1%.", "Held at the hybrid's lattice and not its own, and with its atoms relaxed, r²SCAN gives a bulk modulus of 57.2 GPa and a shear modulus of 50.6 GPa."], "on_the_method": {"caveats": ["With 1,331 k-points on the coarse mesh in place of 1,024, the bulk and shear moduli are 61.0 and 50.9 GPa, and single strains' stiffnesses move by up to 1%."]}}, "run_times": {"this_calculation": ["r²SCAN relaxation in a fixed cell for the elastic constants (2 atoms, 21×21×21 k-mesh, 1 step): 15 s on 4 vCPUs (AMD EPYC).", "r²SCAN relaxation in a fixed cell for the elastic constants, 2 runs (2 atoms, 21×21×21 k-mesh, 1 step): 9 to 14 s each on 16 vCPUs (AMD EPYC).", "r²SCANh relaxation in a fixed cell for the elastic constants, 2 runs (2 atoms, 1,024 k-points, 1 step): 63 s to 2.5 min each on 16 vCPUs (AMD EPYC).", "r²SCAN single point for the elastic constants, 6 runs (2 atoms): from 5 s (11×11×11 k-mesh) to 49 s (21×21×21 k-mesh) on 4 vCPUs (AMD EPYC), summing to 2.0 min.", "r²SCANh single point for the elastic constants, 2 runs (2 atoms, 11×11×11 k-mesh): 82 s to 1.7 min each on 16 vCPUs.", "Together these used 2.0 vCPU-hours."]}}